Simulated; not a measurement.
{"formula": "Sr5Al2F16", "space_group": "Ccce", "property": "infrared spectrum", "method": {"name": "r²SCAN, from the harmonic vibrations at Γ and the Born charges", "program": "dft", "known_error": "In our tests of r²SCAN on 200 measured infrared and Raman lines of 41 crystals, half of the frequencies were within 1.6% and nine in ten within 7%, soft ones worst, but no intensity was compared with a measurement."}, "notes": ["By symmetry, the optical modes are 15Ag + 16B1g + 19B2g + 19B3g, seen in Raman spectra alone; 15B1u + 18B2u + 18B3u, seen in infrared spectra alone; and 15Au, seen in neither.", "Only a few kinds of bond are examined in naming a mode's motion, so it may also stretch others.", "The lines are at their harmonic, transverse frequencies, and a negative one is imaginary. Stability away from Γ wasn't calculated. Intensities are areas, averaged over directions and for a mole of the formula as it's written. A relative one has the largest as 100, and is null where symmetry forbids the line. Brackets give the direction of the field that is absorbed. Only the main shares of the kinetic energy are given.", "The remaining notes are on the crystal's structure and ground state.", "The gap of a halide in r²SCAN is typically 25 to 35% too narrow, by our tests."], "caution": "Some of these results are doubtful; see the notes after them.", "structure": {"origin_choice": 2, "cell": {"a": 7.457, "b": 12.487, "c": 14.084}, "sites": [["Sr", "4a", 0, 0.25, 0.25], ["Sr", "8g", 0, 0.25, 0.5332], ["Sr", "8h", 0.25, 0, 0.1221], ["Al", "8h", 0.25, 0, 0.3711], ["F", "16i", 0.0494, 0.0838, 0.8715], ["F", "16i", 0.1479, 0.081, 0.4623], ["F", "16i", 0.164, 0.0841, 0.2792], ["F", "16i", 0.1907, 0.1979, 0.1038]], "relaxed_in": "r²SCAN", "starting_structure": "a measured one from the Crystallography Open Database"}, "values": {"infrared_active_lines": 51, "strongest_line_cm-1": 624, "its_intensity_km_per_mol": 828, "total_intensity_km_per_mol": 5925, "highest_polar_longitudinal_frequency_cm-1": 685, "lines": [{"frequency_cm-1": -18, "symmetry": "B3g", "relative_intensity": null, "raman_active": true, "kinetic_energy": "F 85%", "motion": "turns AlF₆ groups"}, {"frequency_cm-1": 32, "symmetry": "B2g", "relative_intensity": null, "raman_active": true, "kinetic_energy": "F 77%, Sr 19%"}, {"frequency_cm-1": 45, "symmetry": "B2u (∥ b)", "relative_intensity": 0, "raman_active": false, "kinetic_energy": "Sr 55%, F 40%"}, {"frequency_cm-1": 56, "symmetry": "B3u (∥ a)", "relative_intensity": 2, "raman_active": false, "kinetic_energy": "Sr 48%, F 44%"}, {"frequency_cm-1": 56, "symmetry": "B3g", "relative_intensity": null, "raman_active": true, "kinetic_energy": "Sr 77%, F 20%"}, {"frequency_cm-1": 73, "symmetry": "B2g", "relative_intensity": null, "raman_active": true, "kinetic_energy": "Sr 83%, F 16%"}, {"frequency_cm-1": 80, "symmetry": "B2u (∥ b)", "relative_intensity": 0, "raman_active": false, "kinetic_energy": "Sr 72%, F 27%"}, {"frequency_cm-1": 80, "symmetry": "B3u (∥ a)", "relative_intensity": 9, "raman_active": false, "kinetic_energy": "Sr 52%, F 44%"}, {"frequency_cm-1": 81, "symmetry": "Ag", "relative_intensity": null, "raman_active": true, "kinetic_energy": "Sr 60%, F 32%"}, {"frequency_cm-1": 86, "symmetry": "B3u (∥ a)", "relative_intensity": 7, "raman_active": false, "kinetic_energy": "Sr 73%, F 25%"}, {"frequency_cm-1": 87, "symmetry": "B2g", "relative_intensity": null, "raman_active": true, "kinetic_energy": "Sr 52%, F 41%"}, {"frequency_cm-1": 96, "symmetry": "B3g", "relative_intensity": null, "raman_active": true, "kinetic_energy": "F 64%, Sr 24%", "motion": "shifts AlF₆ groups"}, {"frequency_cm-1": 101, "symmetry": "B2u (∥ b)", "relative_intensity": 9, "raman_active": false, "kinetic_energy": "F 57%, Sr 40%"}, {"frequency_cm-1": 101, "symmetry": "B1u (∥ c)", "relative_intensity": 2, "raman_active": false, "kinetic_energy": "Sr 79%, F 18%"}, {"frequency_cm-1": 103, "symmetry": "Au", "relative_intensity": null, "raman_active": false, "kinetic_energy": "Sr 61%, F 35%"}, {"frequency_cm-1": 106, "symmetry": "B1g", "relative_intensity": null, "raman_active": true, "kinetic_energy": "Sr 90%"}, {"frequency_cm-1": 106, "symmetry": "B3g", "relative_intensity": null, "raman_active": true, "kinetic_energy": "Sr 88%"}, {"frequency_cm-1": 106, "symmetry": "B3u (∥ a)", "relative_intensity": 1, "raman_active": false, "kinetic_energy": "F 78%, Sr 21%", "motion": "turns AlF₆ groups"}, {"frequency_cm-1": 115, "symmetry": "B1g", "relative_intensity": null, "raman_active": true, "kinetic_energy": "F 97%", "motion": "turns AlF₆ groups"}, {"frequency_cm-1": 122, "symmetry": "B3g", "relative_intensity": null, "raman_active": true, "kinetic_energy": "Sr 59%, F 35%"}, {"frequency_cm-1": 122, "symmetry": "B1u (∥ c)", "relative_intensity": 0, "raman_active": false, "kinetic_energy": "F 96%", "motion": "turns AlF₆ groups"}, {"frequency_cm-1": 125, "symmetry": "B2g", "relative_intensity": null, "raman_active": true, "kinetic_energy": "F 49%, Sr 45%"}, {"frequency_cm-1": 126, "symmetry": "B3u (∥ a)", "relative_intensity": 14, "raman_active": false, "kinetic_energy": "Sr 83%, F 17%"}, {"frequency_cm-1": 128, "symmetry": "Ag", "relative_intensity": null, "raman_active": true, "kinetic_energy": "Sr 91%"}, {"frequency_cm-1": 131, "symmetry": "B2g", "relative_intensity": null, "raman_active": true, "kinetic_energy": "Sr 63%, F 28%"}, {"frequency_cm-1": 137, "symmetry": "B1g", "relative_intensity": null, "raman_active": true, "kinetic_energy": "Sr 92%"}, {"frequency_cm-1": 139, "symmetry": "B2u (∥ b)", "relative_intensity": 0, "raman_active": false, "kinetic_energy": "Sr 57%, F 40%"}, {"frequency_cm-1": 139, "symmetry": "B3g", "relative_intensity": null, "raman_active": true, "kinetic_energy": "F 59%, Sr 37%"}, {"frequency_cm-1": 141, "symmetry": "Au", "relative_intensity": null, "raman_active": false, "kinetic_energy": "Sr 63%, F 35%"}, {"frequency_cm-1": 142, "symmetry": "Au", "relative_intensity": null, "raman_active": false, "kinetic_energy": "F 73%, Sr 27%"}, {"frequency_cm-1": 143, "symmetry": "B1g", "relative_intensity": null, "raman_active": true, "kinetic_energy": "Sr 74%, F 23%"}, {"frequency_cm-1": 148, "symmetry": "B2g", "relative_intensity": null, "raman_active": true, "kinetic_energy": "Sr 52%, F 45%"}, {"frequency_cm-1": 151, "symmetry": "Ag", "relative_intensity": null, "raman_active": true, "kinetic_energy": "F 99%", "motion": "turns AlF₆ groups"}, {"frequency_cm-1": 152, "symmetry": "B1u (∥ c)", "relative_intensity": 21, "raman_active": false, "kinetic_energy": "Sr 76%, F 24%"}, {"frequency_cm-1": 156, "symmetry": "B3g", "relative_intensity": null, "raman_active": true, "kinetic_energy": "Sr 72%, F 28%"}, {"frequency_cm-1": 158, "symmetry": "B2u (∥ b)", "relative_intensity": 10, "raman_active": false, "kinetic_energy": "Sr 53%, F 40%"}, {"frequency_cm-1": 168, "symmetry": "Au", "relative_intensity": null, "raman_active": false, "kinetic_energy": "F 69%, Sr 21%", "motion": "shifts AlF₆ groups"}, {"frequency_cm-1": 168, "symmetry": "B2u (∥ b)", "relative_intensity": 11, "raman_active": false, "kinetic_energy": "F 60%, Sr 39%"}, {"frequency_cm-1": 169, "symmetry": "B1u (∥ c)", "relative_intensity": 9, "raman_active": false, "kinetic_energy": "F 78%, Sr 21%"}, {"frequency_cm-1": 170, "symmetry": "B3u (∥ a)", "relative_intensity": 6, "raman_active": false, "kinetic_energy": "F 70%, Sr 28%"}, {"frequency_cm-1": 174, "symmetry": "B2g", "relative_intensity": null, "raman_active": true, "kinetic_energy": "F 63%, Sr 35%"}, {"frequency_cm-1": 175, "symmetry": "B1g", "relative_intensity": null, "raman_active": true, "kinetic_energy": "F 84%"}, {"frequency_cm-1": 182, "symmetry": "B3g", "relative_intensity": null, "raman_active": true, "kinetic_energy": "F 50%, Sr 50%"}, {"frequency_cm-1": 184, "symmetry": "B1u (∥ c)", "relative_intensity": 32, "raman_active": false, "kinetic_energy": "F 51%, Sr 45%"}, {"frequency_cm-1": 186, "symmetry": "B3u (∥ a)", "relative_intensity": 0, "raman_active": false, "kinetic_energy": "Sr 70%, F 29%"}, {"frequency_cm-1": 190, "symmetry": "Ag", "relative_intensity": null, "raman_active": true, "kinetic_energy": "F 61%, Sr 33%"}, {"frequency_cm-1": 193, "symmetry": "B2u (∥ b)", "relative_intensity": 1, "raman_active": false, "kinetic_energy": "Sr 50%, F 49%"}, {"frequency_cm-1": 196, "symmetry": "B3u (∥ a)", "relative_intensity": 9, "raman_active": false, "kinetic_energy": "F 79%"}, {"frequency_cm-1": 196, "symmetry": "B1g", "relative_intensity": null, "raman_active": true, "kinetic_energy": "F 95%"}, {"frequency_cm-1": 197, "symmetry": "B2g", "relative_intensity": null, "raman_active": true, "kinetic_energy": "Sr 61%, F 36%"}, {"frequency_cm-1": 201, "symmetry": "Ag", "relative_intensity": null, "raman_active": true, "kinetic_energy": "F 98%"}, {"frequency_cm-1": 201, "symmetry": "B2u (∥ b)", "relative_intensity": 7, "raman_active": false, "kinetic_energy": "F 87%"}, {"frequency_cm-1": 203, "symmetry": "B3g", "relative_intensity": null, "raman_active": true, "kinetic_energy": "F 77%"}, {"frequency_cm-1": 205, "symmetry": "Au", "relative_intensity": null, "raman_active": false, "kinetic_energy": "F 97%"}, {"frequency_cm-1": 207, "symmetry": "B2g", "relative_intensity": null, "raman_active": true, "kinetic_energy": "F 77%, Sr 21%"}, {"frequency_cm-1": 208, "symmetry": "B3u (∥ a)", "relative_intensity": 32, "raman_active": false, "kinetic_energy": "F 65%, Sr 31%"}, {"frequency_cm-1": 211, "symmetry": "B1g", "relative_intensity": null, "raman_active": true, "kinetic_energy": "F 85%"}, {"frequency_cm-1": 211, "symmetry": "B1u (∥ c)", "relative_intensity": 2, "raman_active": false, "kinetic_energy": "F 99%"}, {"frequency_cm-1": 213, "symmetry": "B3g", "relative_intensity": null, "raman_active": true, "kinetic_energy": "F 59%, Sr 40%"}, {"frequency_cm-1": 224, "symmetry": "B2u (∥ b)", "relative_intensity": 26, "raman_active": false, "kinetic_energy": "F 72%, Sr 25%"}, {"frequency_cm-1": 225, "symmetry": "B3g", "relative_intensity": null, "raman_active": true, "kinetic_energy": "F 96%"}, {"frequency_cm-1": 226, "symmetry": "B2g", "relative_intensity": null, "raman_active": true, "kinetic_energy": "F 77%, Sr 17%"}, {"frequency_cm-1": 231, "symmetry": "B3u (∥ a)", "relative_intensity": 2, "raman_active": false, "kinetic_energy": "F 91%"}, {"frequency_cm-1": 231, "symmetry": "Ag", "relative_intensity": null, "raman_active": true, "kinetic_energy": "F 96%", "motion": "bends AlF₆ groups"}, {"frequency_cm-1": 233, "symmetry": "B2u (∥ b)", "relative_intensity": 0, "raman_active": false, "kinetic_energy": "F 80%, Sr 16%"}, {"frequency_cm-1": 235, "symmetry": "Au", "relative_intensity": null, "raman_active": false, "kinetic_energy": "F 99%", "motion": "bends AlF₆ groups"}, {"frequency_cm-1": 236, "symmetry": "B2g", "relative_intensity": null, "raman_active": true, "kinetic_energy": "F 74%, Sr 23%"}, {"frequency_cm-1": 238, "symmetry": "B3u (∥ a)", "relative_intensity": 27, "raman_active": false, "kinetic_energy": "F 92%"}, {"frequency_cm-1": 240, "symmetry": "B1g", "relative_intensity": null, "raman_active": true, "kinetic_energy": "F 95%", "motion": "bends AlF₆ groups"}, {"frequency_cm-1": 244, "symmetry": "B1u (∥ c)", "relative_intensity": 37, "raman_active": false, "kinetic_energy": "F 91%"}, {"frequency_cm-1": 246, "symmetry": "B3g", "relative_intensity": null, "raman_active": true, "kinetic_energy": "F 90%"}, {"frequency_cm-1": 248, "symmetry": "Ag", "relative_intensity": null, "raman_active": true, "kinetic_energy": "F 93%", "motion": "bends AlF₆ groups"}, {"frequency_cm-1": 250, "symmetry": "B2u (∥ b)", "relative_intensity": 56, "raman_active": false, "kinetic_energy": "F 86%"}, {"frequency_cm-1": 257, "symmetry": "B2g", "relative_intensity": null, "raman_active": true, "kinetic_energy": "F 90%"}, {"frequency_cm-1": 258, "symmetry": "Au", "relative_intensity": null, "raman_active": false, "kinetic_energy": "F 99%", "motion": "bends AlF₆ groups"}, {"frequency_cm-1": 259, "symmetry": "B1u (∥ c)", "relative_intensity": 4, "raman_active": false, "kinetic_energy": "F 95%"}, {"frequency_cm-1": 263, "symmetry": "B2u (∥ b)", "relative_intensity": 0, "raman_active": false, "kinetic_energy": "F 91%", "motion": "bends AlF₆ groups"}, {"frequency_cm-1": 267, "symmetry": "B3u (∥ a)", "relative_intensity": 0, "raman_active": false, "kinetic_energy": "F 92%", "motion": "bends AlF₆ groups"}, {"frequency_cm-1": 269, "symmetry": "Ag", "relative_intensity": null, "raman_active": true, "kinetic_energy": "F 98%"}, {"frequency_cm-1": 272, "symmetry": "B1g", "relative_intensity": null, "raman_active": true, "kinetic_energy": "F 88%"}, {"frequency_cm-1": 273, "symmetry": "B3g", "relative_intensity": null, "raman_active": true, "kinetic_energy": "F 91%", "motion": "bends AlF₆ groups"}, {"frequency_cm-1": 273, "symmetry": "B2g", "relative_intensity": null, "raman_active": true, "kinetic_energy": "F 91%", "motion": "bends AlF₆ groups"}, {"frequency_cm-1": 283, "symmetry": "Au", "relative_intensity": null, "raman_active": false, "kinetic_energy": "F 99%"}, {"frequency_cm-1": 284, "symmetry": "B1u (∥ c)", "relative_intensity": 4, "raman_active": false, "kinetic_energy": "F 97%"}, {"frequency_cm-1": 293, "symmetry": "B1g", "relative_intensity": null, "raman_active": true, "kinetic_energy": "F 96%"}, {"frequency_cm-1": 294, "symmetry": "Ag", "relative_intensity": null, "raman_active": true, "kinetic_energy": "F 97%"}, {"frequency_cm-1": 300, "symmetry": "B3u (∥ a)", "relative_intensity": 0, "raman_active": false, "kinetic_energy": "F 99%", "motion": "bends AlF₆ groups"}, {"frequency_cm-1": 304, "symmetry": "Au", "relative_intensity": null, "raman_active": false, "kinetic_energy": "F 79%, Sr 16%"}, {"frequency_cm-1": 313, "symmetry": "B2u (∥ b)", "relative_intensity": 0, "raman_active": false, "kinetic_energy": "F 97%", "motion": "bends AlF₆ groups"}, {"frequency_cm-1": 324, "symmetry": "B3g", "relative_intensity": null, "raman_active": true, "kinetic_energy": "F 99%", "motion": "bends AlF₆ groups"}, {"frequency_cm-1": 332, "symmetry": "B2g", "relative_intensity": null, "raman_active": true, "kinetic_energy": "F 99%", "motion": "bends AlF₆ groups"}, {"frequency_cm-1": 337, "symmetry": "B1u (∥ c)", "relative_intensity": 0, "raman_active": false, "kinetic_energy": "F 99%", "motion": "bends AlF₆ groups"}, {"frequency_cm-1": 341, "symmetry": "Ag", "relative_intensity": null, "raman_active": true, "kinetic_energy": "F 100%", "motion": "bends AlF₆ groups"}, {"frequency_cm-1": 341, "symmetry": "B1g", "relative_intensity": null, "raman_active": true, "kinetic_energy": "F 99%", "motion": "bends AlF₆ groups"}, {"frequency_cm-1": 353, "symmetry": "Au", "relative_intensity": null, "raman_active": false, "kinetic_energy": "F 99%", "motion": "bends AlF₆ groups"}, {"frequency_cm-1": 356, "symmetry": "Au", "relative_intensity": null, "raman_active": false, "kinetic_energy": "F 93%", "motion": "bends AlF₆ groups"}, {"frequency_cm-1": 356, "symmetry": "B1g", "relative_intensity": null, "raman_active": true, "kinetic_energy": "F 96%", "motion": "bends AlF₆ groups"}, {"frequency_cm-1": 366, "symmetry": "Ag", "relative_intensity": null, "raman_active": true, "kinetic_energy": "F 100%", "motion": "bends AlF₆ groups"}, {"frequency_cm-1": 369, "symmetry": "B1u (∥ c)", "relative_intensity": 1, "raman_active": false, "kinetic_energy": "F 97%", "motion": "bends AlF₆ groups"}, {"frequency_cm-1": 381, "symmetry": "B3u (∥ a)", "relative_intensity": 9, "raman_active": false, "kinetic_energy": "F 72%, Al 26%", "motion": "bends AlF₆ groups"}, {"frequency_cm-1": 389, "symmetry": "B2u (∥ b)", "relative_intensity": 0, "raman_active": false, "kinetic_energy": "F 79%, Al 18%", "motion": "bends AlF₆ groups"}, {"frequency_cm-1": 393, "symmetry": "B3g", "relative_intensity": null, "raman_active": true, "kinetic_energy": "F 73%, Al 22%", "motion": "bends AlF₆ groups"}, {"frequency_cm-1": 400, "symmetry": "Ag", "relative_intensity": null, "raman_active": true, "kinetic_energy": "F 97%", "motion": "stretches Al–F antisymmetrically"}, {"frequency_cm-1": 400, "symmetry": "B2g", "relative_intensity": null, "raman_active": true, "kinetic_energy": "F 83%", "motion": "bends AlF₆ groups"}, {"frequency_cm-1": 400, "symmetry": "B3g", "relative_intensity": null, "raman_active": true, "kinetic_energy": "F 82%, Al 16%", "motion": "bends AlF₆ groups"}, {"frequency_cm-1": 402, "symmetry": "B1g", "relative_intensity": null, "raman_active": true, "kinetic_energy": "F 99%", "motion": "stretches Al–F antisymmetrically"}, {"frequency_cm-1": 402, "symmetry": "B2g", "relative_intensity": null, "raman_active": true, "kinetic_energy": "F 80%, Al 17%", "motion": "bends AlF₆ groups"}, {"frequency_cm-1": 406, "symmetry": "B3u (∥ a)", "relative_intensity": 2, "raman_active": false, "kinetic_energy": "F 79%, Al 19%", "motion": "bends AlF₆ groups"}, {"frequency_cm-1": 411, "symmetry": "B2u (∥ b)", "relative_intensity": 11, "raman_active": false, "kinetic_energy": "F 80%, Al 16%", "motion": "bends AlF₆ groups"}, {"frequency_cm-1": 412, "symmetry": "B1u (∥ c)", "relative_intensity": 13, "raman_active": false, "kinetic_energy": "F 77%, Al 22%", "motion": "bends AlF₆ groups"}, {"frequency_cm-1": 425, "symmetry": "B3g", "relative_intensity": null, "raman_active": true, "kinetic_energy": "F 96%", "motion": "stretches Al–F antisymmetrically"}, {"frequency_cm-1": 428, "symmetry": "B3u (∥ a)", "relative_intensity": 0, "raman_active": false, "kinetic_energy": "F 99%", "motion": "stretches Al–F antisymmetrically"}, {"frequency_cm-1": 428, "symmetry": "B1g", "relative_intensity": null, "raman_active": true, "kinetic_energy": "F 87%", "motion": "bends AlF₆ groups"}, {"frequency_cm-1": 429, "symmetry": "Au", "relative_intensity": null, "raman_active": false, "kinetic_energy": "F 88%", "motion": "bends AlF₆ groups"}, {"frequency_cm-1": 432, "symmetry": "Ag", "relative_intensity": null, "raman_active": true, "kinetic_energy": "F 79%, Al 20%", "motion": "bends AlF₆ groups"}, {"frequency_cm-1": 437, "symmetry": "B1u (∥ c)", "relative_intensity": 4, "raman_active": false, "kinetic_energy": "F 96%", "motion": "stretches Al–F antisymmetrically"}, {"frequency_cm-1": 441, "symmetry": "Au", "relative_intensity": null, "raman_active": false, "kinetic_energy": "F 94%", "motion": "stretches Al–F antisymmetrically"}, {"frequency_cm-1": 443, "symmetry": "B2g", "relative_intensity": null, "raman_active": true, "kinetic_energy": "F 91%", "motion": "stretches Al–F antisymmetrically"}, {"frequency_cm-1": 445, "symmetry": "B2u (∥ b)", "relative_intensity": 1, "raman_active": false, "kinetic_energy": "F 96%", "motion": "stretches Al–F antisymmetrically"}, {"frequency_cm-1": 545, "symmetry": "B3u (∥ a)", "relative_intensity": 92, "raman_active": false, "kinetic_energy": "Al 58%, F 42%", "motion": "stretches Al–F antisymmetrically"}, {"frequency_cm-1": 549, "symmetry": "B3g", "relative_intensity": null, "raman_active": true, "kinetic_energy": "Al 58%, F 42%", "motion": "stretches Al–F antisymmetrically"}, {"frequency_cm-1": 553, "symmetry": "B2u (∥ b)", "relative_intensity": 21, "raman_active": false, "kinetic_energy": "Al 61%, F 38%", "motion": "stretches Al–F antisymmetrically"}, {"frequency_cm-1": 557, "symmetry": "B2g", "relative_intensity": null, "raman_active": true, "kinetic_energy": "Al 60%, F 40%", "motion": "stretches Al–F antisymmetrically"}, {"frequency_cm-1": 563, "symmetry": "B1u (∥ c)", "relative_intensity": 9, "raman_active": false, "kinetic_energy": "F 96%", "motion": "stretches Al–F"}, {"frequency_cm-1": 569, "symmetry": "B1g", "relative_intensity": null, "raman_active": true, "kinetic_energy": "F 99%", "motion": "stretches Al–F symmetrically"}, {"frequency_cm-1": 573, "symmetry": "Ag", "relative_intensity": null, "raman_active": true, "kinetic_energy": "F 96%", "motion": "stretches Al–F symmetrically"}, {"frequency_cm-1": 574, "symmetry": "Au", "relative_intensity": null, "raman_active": false, "kinetic_energy": "F 97%", "motion": "stretches Al–F symmetrically"}, {"frequency_cm-1": 607, "symmetry": "B3u (∥ a)", "relative_intensity": 24, "raman_active": false, "kinetic_energy": "Al 57%, F 43%", "motion": "stretches Al–F antisymmetrically"}, {"frequency_cm-1": 609, "symmetry": "B3g", "relative_intensity": null, "raman_active": true, "kinetic_energy": "Al 58%, F 41%", "motion": "stretches Al–F antisymmetrically"}, {"frequency_cm-1": 624, "symmetry": "B2u (∥ b)", "relative_intensity": 85, "raman_active": false, "kinetic_energy": "Al 56%, F 44%", "motion": "stretches Al–F antisymmetrically"}, {"frequency_cm-1": 624, "symmetry": "B1u (∥ c)", "relative_intensity": 100, "raman_active": false, "kinetic_energy": "Al 52%, F 47%", "motion": "stretches Al–F antisymmetrically"}, {"frequency_cm-1": 625, "symmetry": "B2g", "relative_intensity": null, "raman_active": true, "kinetic_energy": "Al 57%, F 43%", "motion": "stretches Al–F antisymmetrically"}, {"frequency_cm-1": 656, "symmetry": "Ag", "relative_intensity": null, "raman_active": true, "kinetic_energy": "Al 53%, F 47%", "motion": "stretches Al–F antisymmetrically"}, {"frequency_cm-1": 672, "symmetry": "B1g", "relative_intensity": null, "raman_active": true, "kinetic_energy": "Al 58%, F 41%", "motion": "stretches Al–F antisymmetrically"}, {"frequency_cm-1": 674, "symmetry": "Au", "relative_intensity": null, "raman_active": false, "kinetic_energy": "Al 55%, F 44%", "motion": "stretches Al–F antisymmetrically"}]}, "ground_state": {"method": "r²SCAN", "program": "dft", "energy_above_hull_meV_per_atom": 0, "magnetic_order": "none"}, "notes_on_the_results": {"notes": ["The second strongest line, at 545 cm⁻¹, is 92% as strong as the strongest, so a small error could make them change places.", "The Born charges, as means over directions and each element's atoms, are 2.41 for Sr, 2.86 for Al and −1.11 for F. A line's dipole needn't follow from the mean Born charges, since their principal values run from −1.44 to −0.73 for F.", "The lowest vibration at Γ, at 18i cm⁻¹, is too near zero to tell whether the crystal would distort."]}, "run_times": {"this_property": ["r²SCAN DFPT Γ-point phonons, permittivity and Born charges with their ground state (46 atoms, 18 k-points, further k-points of its own for the field's response): 4.1 min on 16 vCPUs (AMD EPYC)."]}}